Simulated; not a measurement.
{"formula": "CsMnAs", "space_group": "P4/nmm", "property": "lattice thermal conductivity", "of": {"temperature_K": 600}, "method": {"name": "the phonons' Boltzmann equation with three-phonon, four-phonon and isotope scattering but none by spins, and wave-like tunnelling between branches, on forces from r²SCAN+rVV10", "program": "The DFT code, phono3py 4.13 and FourPhonon 1.3, with our own scripts for the force constants", "known_error": "In our tests near 300 K, some in PBEsol, crystals that were too anharmonic for this method or had imaginary modes came out at 0.3 to 4 times the measured value."}, "notes": ["The crystal is taken as perfectly ordered, and any mixing of its elements on one kind of site, as in a solid solution, would usually lower the conductivity, and greatly if their masses differ widely.", "The forces are those of the antiferromagnetic state that was calculated, at 0 K. Heat that the spins carry is left out, and so is their scattering of phonons. That scattering would lower the lattice's part, above all where the spins are disordered. In our test at 300 K, MnF₂, MnO and MnTe, and NiO and Fe₂O₃ with a U, came out at 0.7 to 1.4 times their measured conductivities, but Cr₂O₃ at 3.4 times.", "Wavevectors q are in the reciprocal axes of the conventional cell.", "The remaining notes are on the crystal's structure and ground state.", "Without a U, the gap in r²SCAN+rVV10 of a compound with moments on an open d shell can be several times too narrow.", "r²SCAN+rVV10 can choose the wrong magnetic order, or give one to a crystal that really has none."], "caution": "Some of these results are doubtful; see the notes after them.", "values": {"conductivity_W_per_m_K": null}, "structure": {"origin_choice": 2, "cell": {"a": 4.389, "c": 8.779}, "sites": [["Cs", "2c", 0.25, 0.25, 0.3537], ["Mn", "2a", 0.75, 0.25, 0], ["As", "2c", 0.25, 0.25, 0.8413]], "relaxed_in": "r²SCAN+rVV10", "starting_structure": "a calculated one from the Materials Project"}, "ground_state": {"method": "r²SCAN+rVV10", "program": "dft", "energy_above_hull_meV_per_atom": 0, "magnetic_order": "antiferromagnetic"}, "notes_on_the_results": {"notes": ["The conductivity isn't settled, since in displacements as large as thermal motion's at 600 K the cubic forces are 31.4% of the harmonic ones, and we trust force constants of the lattice at rest only up to 30%. Its phonons' widths are on average 2.9% of their frequencies. The fitted force constants give no imaginary phonon.", "The solution itself came to 1.39 W/(m K), as a mean over directions. That and the figures below may be far off, and count as no values. In our tests, crystals that were too anharmonic mostly came out at 0.4 to 0.9 times their measured conductivities, but CuI at 4 times. The force constants were fitted to the forces in 54 randomly displaced supercells, with Born charges found by perturbation theory with PBEsol+U, on the crystal as relaxed in that, with a U of 3.9 eV on Mn.", "By direction, the solution came to 1.78 W/(m K) in the plane of a and b, and 0.61 along c. Across weak bonds the value is the least sure: in three layered crystals, other random supercells moved it by 11 to 24%, and the ratio of the best direction to the worst by up to 37%.", "The heat capacity is 1.46 MJ/(m³ K). In displacements as large as classical thermal motion's, the cubic forces are 31% of the harmonic ones. The strongest bonds set that figure, which says little of a loosely held atom. Over all the modes, most of which carry little heat, the phonons' widths are on average 2.9% of their frequencies. Four-phonon collisions make 17% of the scattering of those that carry the heat.", "Half of the heat is carried by phonons below 42 cm⁻¹, and nine tenths below 109, in a spectrum that reaches 229. Half is carried by free paths of over 10.0 nm, in modes that hold 2.8% of the heat capacity. Half is carried by phonons that are faster than 1.5 km/s, and half by those that live longer than 5.9 ps. These medians follow whichever modes still carry the heat, so more scattering can raise them. Those figures are of the mean over directions. In the worst one, half of the heat is carried by modes that hold 1.1% of the heat capacity, and the carriers' velocities have a median component that way of 0.85 km/s, and their lifetimes a median of 7.2 ps. In the best, those are 1.9%, 1.3 km/s and 5.6 ps.", "By frequency, in steps of 20 cm⁻¹ from zero, the shares of the heat are 19, 29, 20, 14, 5, 5, 2 and 2%, with 4% above 160. By branch, counted from the lowest at each wavevector, the first 6 carry 24, 20, 25, 3, 6 and 5%, and the other 12 together 18%.", "These are the 8 modes with the largest shares of the heat on this mesh of 2,601 wavevectors, each with its number of equivalent wavevectors, its frequency, speed and lifetime, and their joint share: branch 3 at q = (1/17, 0, 0), ×4, 16 cm⁻¹, 3.5 km/s, 67 ps, 4.5%; branch 3 at q = (1/17, 0, 1/9), ×8, 19 cm⁻¹, 3.2 km/s, 19 ps, 1.8%; branch 2 at q = (1/17, 0, 0), ×4, 11 cm⁻¹, 2.4 km/s, 56 ps, 1.7%; branch 3 at q = (1/17, 1/17, 0), ×4, 22 cm⁻¹, 3.4 km/s, 30 ps, 1.6%; branch 3 at q = (0, 0, 1/9), ×2, 10 cm⁻¹, 2.3 km/s, 120 ps, 1.6%; branch 3 at q = (1/17, 1/17, 1/9), ×8, 25 cm⁻¹, 3.2 km/s, 19 ps, 1.6%; branch 2 at q = (1/17, 1/17, 0), ×4, 15 cm⁻¹, 2.3 km/s, 54 ps, 1.3%; branch 1 at q = (1/17, 0, 1/9), ×8, 10 cm⁻¹, 1.5 km/s, 62 ps, 1.3%. The modes nearest Γ also stand for the longer waves that the mesh misses, so their shares, and those of the lowest frequencies, depend on the mesh. The four-phonon rates are sampled at random, so the lifetime and share of a mode that is scattered mostly that way can be far off.", "It would be 25% higher without four-phonon scattering, the same with one isotope of each element, and 3% lower by relaxation times, which treat every collision as resisting the flow. Tunnelling between modes gives 4% of it, or 0.06 W/(m K), which is left out of the shares of the heat above. Our own correction for the longest sound waves, which phono3py's mesh samples poorly, gives 7% of the conductivity. In grains of 100 nm, whose walls scatter every phonon, it is 1.14 W/(m K), or 82% as much. That includes 0.06 W/(m K) of tunnelling, which was calculated again with the walls' scattering added to the modes' widths. Of the heat in those grains, tunnelling aside, half is carried below 47 cm⁻¹ and nine tenths below 118, and the lowest three branches carry 62%. With tunnelling, the conductivity within such a grain is 1.46 W/(m K) along a, 1.46 along b and 0.49 along c. Tunnelling isn't calculated again for the mean values without four-phonon scattering and with one isotope of each element, but is held at 0.06 W/(m K).", "By the fitted force constants, the lowest optical mode at Γ is 62 cm⁻¹, moving the atoms mostly perpendicular to c, with 95% of its kinetic energy on Cs; and the lowest mode of the waves that double the cell, at Z, is 26 cm⁻¹, moving the atoms mostly perpendicular to c, with 41% of its kinetic energy on Cs, 34% on As and 26% on Mn. Under 40 cm⁻¹ the fit can be off by tens of cm⁻¹, and can hide a weak instability. A mode can be low because its atoms are heavy, so these shares needn't show which atom is held most loosely.", "A separate calculation of its harmonic spectrum, by frozen waves, found no imaginary mode at its own wavevectors.", "The remaining notes are on the crystal's structure and ground state.", "The crystal's relaxation moved far from the starting structure."]}, "run_times": {"this_property": ["Drawing of randomly displaced supercells: 1 s on 4 vCPUs (AMD EPYC).", "r²SCAN+rVV10 single point, 58 runs (spin-polarised): from 12 s (36 atoms, 6 k-points) to 1.8 min (60 atoms, 18 k-points) on 16 vCPUs, summing to 25 min.", "PBEsol+U single point, 2 runs (12 atoms, spin-polarised): 10 s (32 k-points) and 23 s (144 k-points) on 4 vCPUs (AMD EPYC).", "PBEsol+U relaxation (12 atoms, 32 k-points, spin-polarised, 5 steps): 20 s on 4 vCPUs (AMD EPYC).", "PBEsol+U single point with band energies (12 atoms, 144 k-points, bands at 64 k-points, spin-polarised): 17 s on 16 vCPUs (AMD EPYC).", "PBEsol+U single point with band energies, 5 runs (12 atoms, 144 k-points, spin-polarised): from 21 s (bands at 6 k-points) to 23 s (bands at 9 k-points) on 4 vCPUs (AMD EPYC), summing to 1.8 min.", "PBEsol+U DFPT permittivity and Born charges with their ground state (12 atoms, 64 k-points, further k-points of its own for the field's response, spin-polarised): 41 s on 16 vCPUs (AMD EPYC).", "phono3py and FourPhonon, phonon Boltzmann transport with three-phonon scattering and randomly sampled four-phonon processes, after a fit of force constants to given forces (6 atoms, 2,601 three-phonon q-points): 3.5 min on 16 vCPUs (AMD EPYC).", "Together these used 8.2 vCPU-hours."]}}